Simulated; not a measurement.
{"formula": "CaMg2Au2Al2", "space_group": "R-3m", "property": "electric field gradients and quadrupole couplings", "method": {"name": "r²SCAN", "program": "dft", "known_error": "These runs use's own PAW data, which differ from the ground state's."}, "notes": ["The gradients are for atoms at rest. Vzz is the tensor's principal value of largest size. A coupling is the size of eQVzz/h, for the isotope's tabulated quadrupole moment Q (Stone, IAEA, INDC(NDS)-0833, 2021).", "Spin–orbit coupling is left out, which can move the gradients at and beside Au. In our tests it moved some heavy elements' by next to nothing, and Bi's in Bi₂Se₃ by over half."], "caution": "Some of these results are doubtful; see the notes after them.", "structure": {"cell": {"a": 4.456, "c": 25.235}, "sites": [["Ca", "3a", 0, 0, 0], ["Mg", "6c", 0, 0, 0.1348], ["Au", "6c", 0, 0, 0.247], ["Al", "6c", 0, 0, 0.4144]], "relaxed_in": "r²SCAN", "starting_structure": "a calculated one from the Alexandria database"}, "values": {"sites": {"Ca": {"Vzz_1e21_V_per_m2": -0.39, "asymmetry": 0.0, "isotope": "43Ca", "quadrupole_coupling_size_MHz": 0.386, "highest_NQR_line_MHz": 0.083}, "Mg": {"Vzz_1e21_V_per_m2": 0.07, "asymmetry": 0.0, "isotope": "25Mg", "quadrupole_coupling_size_MHz": 0.319, "highest_NQR_line_MHz": 0.096}, "Au": {"Vzz_1e21_V_per_m2": 18.2, "asymmetry": 0.0, "Vzz_axis": "along c (towards a neighbouring Mg)", "isotope": "197Au", "quadrupole_coupling_size_MHz": 241, "highest_NQR_line_MHz": 121}, "Al": {"Vzz_1e21_V_per_m2": 5.03, "asymmetry": 0.0, "isotope": "27Al", "quadrupole_coupling_size_MHz": 17.8, "highest_NQR_line_MHz": 5.35}}}, "ground_state": {"method": "r²SCAN", "program": "dft", "energy_above_hull_meV_per_atom": 27, "magnetic_order": "none"}, "notes_on_the_results": {"notes": ["At Au, a coarser mesh of k-points changes the gradient by 5%.", "By Löwdin's projections in the DFT code, Au's d orbitals hold 9.64 electrons, and dxy + dx²−y² − (dxz + dyz)/2 − dz² is −0.06, with z along the axis of Vzz. These counts move charge from anions to cations, so they compare only between sites with like neighbours, and to about 0.03 electron. A positive imbalance makes Vzz more positive, but uneven p orbitals, which aren't counted, often outweigh it.", "The gradient at Au is less sure than the known error says. Those of linear gold(I) were 11 to 38% too small, and those of square-planar gold(III) up to 1.9 mm/s off, most of all where the measured one is near zero.", "At Ca, Mg and Al, a coarser mesh of k-points may change the gradient by up to a quarter, or by 0.04 × 10²¹ V/m² where it is small."]}, "run_times": {"this_property": ["r²SCAN single point with electric field gradients (7 atoms, 2,916 k-points): 55 s on 4 vCPUs (Intel Xeon).", "r²SCAN single point with electric field gradients on a coarser k-mesh as a check (7 atoms, 1,372 k-points): 37 s on 4 vCPUs (Intel Xeon).", "r²SCAN single point (7 atoms, 722 k-points): 19 s on 4 vCPUs (AMD EPYC).", "Together these used 7.4 vCPU-minutes."]}}